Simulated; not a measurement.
{"formula": "Fe10O11", "space_group": "P-1", "property": "surface energy and band edges", "of": {"face": "(1 0 0)", "termination": "O, with Fe at 0.15 Å and FeO at 0.57 Å beneath it as cut"}, "method": {"name": "r²SCAN+U (U = 2.5 eV on Fe) on a slab", "program": "dft", "known_error": "Magnets with a gap are untested, and on ten faces of other crystals ionisation energies were on average 0.8 eV too low in r²SCAN and 0.4 eV off in HSE06, and up to 1.7 and 1.1 too low. No slab in those tests had a U."}, "notes": ["The slab was started in the crystal's magnetic order, and no other was tried at the face.", "The moments are sizes, for each element's outermost atoms, however deep those lie. Each is within a sphere whose radius is about 0.4 of its atom's shortest bond, so a change in that bond at the face changes the value by that alone.", "The cut breaks 23.1 Fe–O (2.10 to 2.26 Å) bonds per nm², for the two new faces together.", "The slab is bare and stoichiometric. A learned potential (PET-OMat) chose its cut and starting positions, from which r²SCAN+U relaxed it, with its middle held. A reconstruction may have been missed.", "The remaining notes are on the crystal's structure and ground state.", "In our tests on oxides, the gap in r²SCAN with a U missed measured ones by 0.5 eV on average, and was about as often too wide as too narrow.", "r²SCAN+U can choose the wrong magnetic order, or give one to a crystal that really has none."], "caution": "Some of these results are doubtful; see the notes after them.", "structure": {"cell": {"a": 5.339, "b": 6.699, "c": 6.773, "alpha": 107.16, "beta": 99.28, "gamma": 104.33}, "sites": [["Fe", "2i", 0.0603, 0.6857, 0.9179], ["Fe", "2i", 0.1551, 0.0552, 0.7387], ["Fe", "2i", 0.2255, 0.402, 0.5641], ["Fe", "2i", 0.324, 0.7678, 0.3607], ["Fe", "2i", 0.4115, 0.1606, 0.1838], ["O", "1a", 0, 0, 0], ["O", "2i", 0.0809, 0.3748, 0.8282], ["O", "2i", 0.1752, 0.7235, 0.6535], ["O", "2i", 0.2567, 0.072, 0.4485], ["O", "2i", 0.3288, 0.447, 0.2904], ["O", "2i", 0.4409, 0.8397, 0.0965]], "relaxed_in": "r²SCAN+U (U = 2.5 eV on Fe)", "starting_structure": "a calculated one from the Materials Project", "slab": {"atoms": 168, "thickness_A": 20.0, "surface_cell": {"a": 8.0, "b": 10.84, "gamma": 89.3}}}, "values": {"surface_energy_J_per_m2": 0.89, "ionisation_energy_eV": 4.26, "electron_affinity_eV": 3.3, "gap_at_face_eV": 0.95, "tensile_surface_stress_averaged_over_directions_N_per_m": 0.9, "outer_atoms_move_out_from_slab_middle_A": {"O": -0.09}, "moment_within_spheres_of_topmost_atoms_μB": {"Fe": 3.2}, "their_moment_within_spheres_in_the_crystal_μB": {"Fe": 3.38}}, "ground_state": {"method": "r²SCAN+U", "program": "dft", "energy_above_hull_meV_per_atom": 51, "magnetic_order": "antiferromagnetic"}, "notes_on_the_results": {"notes": ["HSE06 wasn't run on this slab, and so gives no band edges, but it gives the crystal a gap of 1.39 eV.", "In the slab's middle, the orbitals that have a U started from the crystal's own filling. Near its faces they went on from a thinner slab's, which had started from that too. The free atoms were slightly shaken. Some or all of the outer Fe ions ended in another filling than the crystal's. The outer ions' other fillings weren't searched, and one may lie lower.", "The remaining notes are on the crystal's structure and ground state.", "Another structure of this formula, one from the Materials Project in space group P-1 too but with its atoms arranged differently, lies 9 meV per atom below the crystal.", "The lowest calculated mixture of competing phases rests on the fitted energy of Fe, with which that metal's compounds are usually off by 0.1 eV for each of its atoms, and seldom by over 0.3. Alloys and other metal-rich compounds of Fe are left out in r²SCAN+U, and one of them might lower the mixture."]}, "run_times": {"this_property": ["The learned potential PET-OMat, first guess at the structure, which DFT may not use (42 atoms): 16 s on 4 vCPUs (AMD EPYC).", "The learned potential PET-OMat, screening and relaxations of candidate slabs, 5 runs: from 19 s (at most 96 atoms) to 6.0 min (at most 185 atoms, 9 faces) on 16 vCPUs, summing to 12 min.", "r²SCAN+U relaxation in a fixed cell, 11 runs (spin-polarised): from 5.9 min (42 atoms, 84 k-points, 6 steps) to 39 min (210 atoms, 4 k-points, cell with vacuum, 8 steps) on 16 vCPUs, summing to 4.0 h.", "r²SCAN+U relaxation in a fixed cell (168 atoms, 9 k-points, spin-polarised, cell with vacuum, 6 steps): 16 min on 32 vCPUs (AMD EPYC).", "r²SCAN+U single point, 14 runs (spin-polarised): from 49 s (84 atoms, 6 k-points, cell with vacuum) to 27 min (210 atoms, 9 k-points, cell with vacuum) on 16 vCPUs, summing to 97 min.", "r²SCAN+U single point with band energies, 6 runs (spin-polarised): from 19 s (42 atoms, 24 k-points, bands at 1 k-point) to 39 min (168 atoms, 12 k-points, bands at 17 k-points, cell with vacuum) on 16 vCPUs, summing to 1.7 h.", "HSE06 single point with band energies, 2 runs (42 atoms, 24 k-points, bands at 1 k-point, spin-polarised): 2.2 to 4.5 min each on 32 vCPUs (Intel Xeon).", "PBEsol+U single point, 2 runs (42 atoms, 8 k-points, spin-polarised): 19 to 48 s each on 4 vCPUs (AMD EPYC).", "PBEsol+U search for the lowest filling of the orbitals (42 atoms, 8 k-points, spin-polarised, light settings): 97 s on 16 vCPUs (AMD EPYC).", "HSE06 single point, with its SCF unconverged, 3 runs (84 atoms, 6 k-points, spin-polarised, cell with vacuum): 65 to 73 min each on 32 vCPUs (Intel Xeon), summing to 3.4 h.", "HSE06 single point, unfinished (84 atoms, 6 k-points, spin-polarised, cell with vacuum): 20 h on 32 vCPUs (Intel Xeon).", "Together these used 884 vCPU-hours.", "These runs were for 5 cuts of its faces together."]}}